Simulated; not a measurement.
{"material": "Fd-3m SrPd₂(100) on C2/c Cu₆Sn₅(001)", "family": "joints between two conductors", "design": {"substrate": "Cu6Sn5", "film": "SrPd2", "fit": 1}, "method": "One abrupt interface between two stoichiometric slabs in vacuum, at 0 K, with the film strained to the substrate. Indices are on the axes of each space group's standard setting. Each crystal was relaxed beforehand in r²SCAN+rVV10 in VASP. The learned potential PET-MAD ranked its faces and endings, and with D3 chose the arrangement, and but for magnetic metals and some other magnets set the film's thinning and inner displacements and each slab's far face, which DFT holds as they are. r²SCAN+rVV10 in our DFT code (PAW, 480 eV, dipole correction) relaxed up to 6 Å on each side of the interface, and the same atoms of each slab alone, for up to three pairs of endings. The values are those of the pair with the highest work of separation less the cost of its two cuts, which is the potential's less what the bare slabs gain in DFT.", "check_against_measurements": {"summary": "The works were compared with published values for 30 pairs. The 6 pairs of solid elements, whose values rest on estimated surface energies, were 0.27 J/m² off (root mean square), but the 24 of a metal on a carbide, nitride or boride, mostly measured as liquid drops and then raised by 28% (the median by which the solid metals' calculated surface energies exceed their liquids' measured surface tensions), were 1.3 J/m² too high on average, and their differences hardly beat predicting none (1.15 against 1.26 J/m²). The work functions of 41 faces, nearly all of elements, were 0.31 eV off, and 0.11 eV too low on average. Works between other compounds, and the distance, are unchecked. About a fifth of the library was added after this comparison: most of its magnets, ordered alloys and semimetals, every crystal of over 24 atoms, and those with Pr, Nd or a noble gas.", "properties": {"work of separation": {"bar": "missed, with an error in a change of 1.18 J/m², against a bar of 0.45 and 1.44 for predicting no change", "least_change_taken_as_resolved": "1.45 J/m²"}, "contact potential": {"bar": "missed, with an error in a change of 0.41 eV, against a bar of 0.30 and 0.82 for predicting no change", "least_change_taken_as_resolved": "0.45 eV"}}}, "warnings": ["Nothing tests how far the two crystals would react in time, or whether this interface could be grown. Other faces, endings or oxygen contents can give very different values."], "caution": "Some of these results are doubtful; see the notes after them.", "substrate": {"formula": "Cu6Sn5", "space_group": "C2/c", "lattice_lengths_A": [10.944, 7.237, 9.824], "face": "(001)", "cells_in_the_ending": 1, "outer_planes_before_relaxing": "Cu, Sn at 0.3 Å, Cu at 0.9 Å, CuSn at 1.4 Å", "on_the_relaxed_bare_face": "each element's outermost atom lies at a depth of 0.0 Å for Sn and 0.1 Å for Cu", "bare_work_function_eV": 4.48}, "film": {"formula": "SrPd2", "space_group": "Fd-3m", "lattice_lengths_A": [7.834, 7.834, 7.834], "face": "(100)", "cells_in_the_ending": 1, "outer_planes_before_relaxing": "Pd₂, Sr at 1.0 Å, Pd₂ at 2.0 Å, Sr at 2.9 Å", "on_the_relaxed_bare_face": "each element's outermost atom lies at a depth of 0.0 Å for Pd and 0.3 Å for Sr", "note": "The lattice lengths are the unstrained crystal's, and the bare levels the strained film's.", "bare_work_function_eV": 3.85}, "fit": "4 cells of SrPd₂(100) on 3 of Cu₆Sn₅(001), with [01-1] along [100], in 118.8 Å² and 171 atoms; the film is strained by −1.2% and −2.0% in the plane and +2.2% along its normal", "values": {"work_of_separation_J_per_m2": 2.36, "shortest_distance_across_A": 2.43, "contact_potential_eV": -0.63}, "standard_errors": {}, "definitions": {"work_of_separation_J_per_m2": "The energy to part the interface into two relaxed slabs, with the film still strained.", "shortest_distance_across_A": "The shortest distance between an atom of the substrate and one of the film.", "contact_potential_eV": "The film's work function less the substrate's, on the bare faces that join."}, "search": ["the learned potential PET-MAD, with D3's dispersion, relaxed 96 placings of 9 pairs of endings, and has a work of separation of 2.56 J/m² for this one", "Cu₆Sn₅ ends, before relaxing and in one cell of its face, in Cu, Sn at 0.3 Å, Cu at 0.9 Å, CuSn at 1.4 Å", "SrPd₂ ends, before relaxing and in one cell of its face, in Pd₂, Sr at 1.0 Å, Pd₂ at 2.0 Å, Sr at 2.9 Å"], "other_endings": ["in the same DFT with Cu₆Sn₅ ending in CuSn, Sn at 0.6 Å, Cu at 1.3 Å, Sn at 1.7 Å, which ranks 0.26 J/m² behind: contact potential −0.69 eV and work of separation 2.10 J/m², with a bare work function of 4.54 eV for Cu₆Sn₅ and Pd–Cu nearest across (its joined cell's furthest atom, of Sn, moved 0.96 Å)", "in the same DFT with Cu₆Sn₅ ending in CuSn, Sn at 0.6 Å, Cu at 1.3 Å, Sn at 1.7 Å and SrPd₂ ending in Pd, Sr at 1.0 Å, Pd₂ at 2.0 Å, Sr at 2.9 Å (the cut goes through a plane of Pd₂, and leaves it partly filled, with Pd), which ranks 0.26 J/m² behind: contact potential −1.36 eV and work of separation 2.21 J/m², with a bare work function of 4.54 eV for Cu₆Sn₅, a bare work function of 3.18 eV for SrPd₂ and Pd–Cu nearest across (its joined cell's furthest atom, of Pd, moved 2.60 Å; less sure, for a rearranged joined cell, a rearranged bare slab and the start of a reaction or of mixing)"], "bonding": "shortest distance across 2.43 Å (Pd–Cu, the film's atom first); contacts within 1.17 times their covalent radii and 0.7 Å of both atoms' shortest: Pd–Cu 19.4 per nm² at 2.43–3.09 Å, Pd–Sn 11.8 per nm² at 2.52–3.09 Å, Sr–Cu 5.1 per nm² at 3.04–3.25 Å, Sr–Sn 1.7 per nm² at 3.29–3.32 Å", "structure": {"cell_A": [[9.128, 6.036, 0.0], [-10.552, 6.036, 0.0], [0.0, 0.0, 40.32]], "symbols": "Sn Cu Sn Cu Sn Cu Cu Sn Cu Sn Cu Sn Cu Sn Cu Sn Cu Cu Sn Cu Sn Cu Sn Cu Sn Cu Sn Cu Cu Sn Cu Sn Cu Sn Cu Sn Cu Sn Cu Cu Sn Cu Sn Cu Sn Cu Sn Cu Sn Cu Cu Sn Cu Sn Cu Sn Cu Sn Cu Sn Cu Cu Sn Cu Sn Cu Sn Cu Sn Cu Sn Cu Cu Sn Cu Sn Cu Sn Cu Sn Cu Sn Cu Cu Sn Cu Sn Cu Sn Cu Sn Cu Sn Cu Cu Sn Cu Sn Cu Sr Pd Pd Sr Pd Pd Sr Pd Pd Sr Pd Pd Sr Pd Pd Sr Pd Pd Sr Pd Pd Sr Pd Pd Sr Pd Pd Sr Pd Pd Sr Pd Pd Sr Pd Pd Sr Pd Pd Sr Pd Pd Sr Pd Pd Sr Pd Pd Sr Pd Pd Sr Pd Pd Sr Pd Pd Sr Pd Pd Sr Pd Pd Sr Pd Pd Sr Pd Pd Sr Pd Pd", "substrate_atoms": 99, "positions_from_the_learned_potential_A": [[-4.97, 3.8, 7.41], [-2.14, 7.28, 7.87], [0.81, 10.61, 7.78], [-4.1, 5.97, 8.67], [0.27, 7.56, 8.79], [-6.16, 4.87, 9.6], [-1.81, 6.08, 10.05], [3.24, 8.25, 10.01], [1.0, 9.59, 10.46], [-1.35, 10.73, 11.03], [-0.87, 8.1, 11.33], [-6.94, 5.51, 12.15], [-2.77, 6.85, 12.4], [1.42, 8.21, 12.68], [-4.65, 5.57, 13.45], [-1.61, 8.96, 13.78], [-6.55, 4.13, 14.37], [2.84, 7.62, 14.83], [-8.84, 5.45, 14.83], [0.61, 8.86, 15.28], [0.81, 6.2, 15.91], [-1.43, 7.68, 16.18], [2.88, 9.09, 16.96], [-3.35, 6.39, 17.1], [-0.54, 9.84, 17.46], [-5.29, 5.17, 18.13], [-0.99, 6.58, 18.6], [1.64, 10.03, 19.04], [-0.54, 11.33, 19.67], [2.12, 7.38, 19.67], [-0.25, 8.77, 19.87], [-5.76, 4.88, 20.7], [-2.01, 7.42, 20.93], [-2.4, 9.84, 7.41], [1.85, 1.24, 7.87], [4.8, 4.57, 7.78], [-1.53, 12.0, 8.67], [-6.29, 7.56, 8.79], [6.96, 4.87, 9.6], [-8.37, 6.08, 10.05], [-3.32, 8.25, 10.01], [4.99, 3.56, 10.46], [2.64, 4.69, 11.03], [-7.43, 8.1, 11.33], [6.18, 5.51, 12.15], [1.22, 0.81, 12.4], [-5.14, 8.21, 12.68], [-2.08, 11.6, 13.45], [2.38, 2.92, 13.78], [-3.99, 10.16, 14.37], [-3.72, 7.62, 14.83], [4.28, 5.45, 14.83], [-5.95, 8.86, 15.28], [-5.81, 6.24, 15.82], [2.51, 1.66, 16.16], [-3.64, 9.21, 16.88], [0.57, 0.44, 17.25], [3.48, 3.74, 17.52], [7.79, 5.27, 18.31], [-7.63, 6.66, 18.58], [5.76, 4.08, 19.05], [3.45, 5.01, 19.89], [-4.29, 7.48, 19.3], [-6.49, 8.63, 19.85], [-2.64, 9.82, 20.67], [-7.33, 6.74, 21.22], [1.59, 3.8, 7.41], [4.42, 7.28, 7.87], [-1.76, 4.57, 7.78], [2.46, 5.97, 8.67], [-2.3, 1.53, 8.79], [0.4, 4.87, 9.6], [4.75, 6.08, 10.05], [0.67, 2.22, 10.01], [-1.57, 3.56, 10.46], [-3.92, 4.69, 11.03], [-3.43, 2.07, 11.33], [-0.38, 5.51, 12.15], [3.79, 6.85, 12.4], [-1.15, 2.18, 12.68], [1.91, 5.57, 13.45], [-4.18, 2.92, 13.78], [0.01, 4.13, 14.37], [0.27, 1.59, 14.83], [-2.28, 5.45, 14.83], [-1.96, 2.83, 15.28], [7.32, 6.24, 15.88], [5.1, 7.64, 16.25], [0.29, 3.14, 16.96], [3.2, 6.42, 17.33], [-3.08, 3.71, 17.53], [1.31, 5.13, 18.38], [5.45, 6.68, 18.93], [-0.87, 4.03, 19.16], [-3.16, 5.23, 19.72], [-0.54, 1.47, 19.63], [-2.78, 2.81, 20.06], [0.99, 4.23, 21.03], [5.33, 7.27, 21.61], [1.54, 8.03, 32.91], [6.05, 6.17, 31.78], [4.59, 8.38, 31.77], [3.03, 5.76, 30.7], [7.96, 5.77, 29.84], [5.67, 4.25, 29.84], [5.31, 7.27, 28.79], [2.29, 6.9, 27.82], [3.78, 4.64, 27.82], [-5.31, 3.53, 26.78], [4.19, 6.5, 25.91], [-2.65, 1.97, 25.89], [4.57, 3.51, 24.84], [6.05, 6.12, 23.91], [4.56, 8.37, 24.0], [3.04, 5.87, 23.0], [7.83, 6.08, 21.81], [5.48, 4.57, 21.63], [-3.02, 5.01, 32.91], [1.48, 3.16, 31.78], [0.03, 5.36, 31.77], [-1.53, 2.75, 30.7], [3.4, 2.75, 29.84], [1.1, 1.24, 29.84], [0.75, 4.26, 28.79], [-2.28, 3.88, 27.82], [-0.78, 1.62, 27.82], [-0.77, 6.55, 26.79], [-0.41, 3.53, 25.92], [1.89, 5.04, 25.9], [0.02, 0.35, 24.78], [1.46, 3.11, 24.05], [0.05, 5.41, 23.92], [-1.43, 2.69, 23.05], [3.21, 3.12, 22.07], [1.0, 1.5, 21.82], [-0.03, 0.48, 32.91], [-6.08, 4.67, 31.78], [-7.53, 6.87, 31.77], [0.04, 10.29, 30.7], [-4.16, 4.26, 29.84], [2.67, 8.78, 29.84], [-6.81, 5.77, 28.79], [-0.71, 11.43, 27.82], [0.79, 9.16, 27.82], [2.25, 1.97, 26.8], [-7.93, 5.01, 25.78], [-5.65, 6.53, 25.79], [1.46, 8.1, 24.8], [-6.01, 4.67, 23.75], [-7.54, 6.93, 23.79], [0.2, 10.31, 22.51], [-3.85, 3.96, 22.05], [2.85, 8.62, 21.87], [4.53, 3.5, 32.91], [-1.51, 7.68, 31.78], [-2.97, 9.89, 31.77], [-4.52, 7.27, 30.7], [0.4, 7.28, 29.84], [-1.89, 5.76, 29.84], [-2.24, 8.78, 28.79], [-5.27, 8.41, 27.82], [-3.77, 6.15, 27.82], [6.85, 4.99, 26.8], [-3.38, 8.06, 25.73], [-1.1, 9.53, 25.72], [-3.02, 5.1, 24.79], [-1.53, 7.62, 23.63], [-2.97, 9.91, 23.6], [-4.56, 7.39, 22.62], [0.47, 7.13, 21.81], [-1.45, 5.19, 21.67]], "relaxed_positions_A": [[-4.97, 3.8, 7.41], [-2.14, 7.28, 7.87], [0.81, 10.61, 7.78], [-4.1, 5.97, 8.67], [0.27, 7.56, 8.79], [-6.16, 4.87, 9.6], [-1.81, 6.08, 10.05], [3.24, 8.25, 10.01], [1.0, 9.59, 10.46], [-1.35, 10.73, 11.03], [-0.87, 8.1, 11.33], [-6.94, 5.51, 12.15], [-2.77, 6.85, 12.4], [1.42, 8.21, 12.68], [-4.65, 5.57, 13.45], [-1.61, 8.96, 13.78], [-6.55, 4.13, 14.37], [2.84, 7.62, 14.83], [-8.84, 5.45, 14.83], [0.61, 8.86, 15.28], [0.83, 6.19, 15.9], [-1.43, 7.66, 16.17], [2.87, 9.09, 16.95], [-3.34, 6.38, 17.14], [-0.55, 9.81, 17.48], [-5.31, 5.18, 18.14], [-0.97, 6.6, 18.62], [1.64, 10.02, 19.04], [-0.53, 11.33, 19.71], [2.09, 7.37, 19.72], [-0.25, 8.78, 19.91], [-5.76, 4.87, 20.72], [-2.02, 7.42, 20.96], [-2.4, 9.84, 7.41], [1.85, 1.24, 7.87], [4.8, 4.57, 7.78], [-1.53, 12.0, 8.67], [-6.29, 7.56, 8.79], [6.96, 4.87, 9.6], [-8.37, 6.08, 10.05], [-3.32, 8.25, 10.01], [4.99, 3.56, 10.46], [2.64, 4.69, 11.03], [-7.43, 8.1, 11.33], [6.18, 5.51, 12.15], [1.22, 0.81, 12.4], [-5.14, 8.21, 12.68], [-2.08, 11.6, 13.45], [2.38, 2.92, 13.78], [-3.99, 10.16, 14.37], [-3.72, 7.62, 14.83], [4.28, 5.45, 14.83], [-5.95, 8.86, 15.28], [-5.8, 6.22, 15.82], [2.5, 1.66, 16.16], [-3.65, 9.21, 16.88], [0.57, 0.43, 17.25], [3.46, 3.73, 17.53], [7.77, 5.27, 18.33], [-7.63, 6.66, 18.59], [5.75, 4.07, 19.07], [3.43, 4.99, 19.94], [-4.3, 7.47, 19.34], [-6.51, 8.62, 19.87], [-2.63, 9.83, 20.7], [-7.31, 6.74, 21.24], [1.59, 3.8, 7.41], [4.42, 7.28, 7.87], [-1.76, 4.57, 7.78], [2.46, 5.97, 8.67], [-2.3, 1.53, 8.79], [0.4, 4.87, 9.6], [4.75, 6.08, 10.05], [0.67, 2.22, 10.01], [-1.57, 3.56, 10.46], [-3.92, 4.69, 11.03], [-3.43, 2.07, 11.33], [-0.38, 5.51, 12.15], [3.79, 6.85, 12.4], [-1.15, 2.18, 12.68], [1.91, 5.57, 13.45], [-4.18, 2.92, 13.78], [0.01, 4.13, 14.37], [0.27, 1.59, 14.83], [-2.28, 5.45, 14.83], [-1.96, 2.83, 15.28], [7.32, 6.23, 15.88], [5.09, 7.64, 16.23], [0.28, 3.14, 16.96], [3.2, 6.42, 17.35], [-3.1, 3.68, 17.56], [1.3, 5.15, 18.37], [5.44, 6.67, 18.98], [-0.87, 4.04, 19.18], [-3.16, 5.22, 19.75], [-0.54, 1.45, 19.68], [-2.77, 2.81, 20.09], [1.02, 4.22, 21.02], [5.34, 7.29, 21.65], [1.55, 8.03, 32.97], [6.05, 6.17, 31.83], [4.6, 8.38, 31.83], [3.04, 5.76, 30.76], [7.97, 5.77, 29.9], [5.67, 4.25, 29.9], [5.32, 7.27, 28.84], [2.29, 6.9, 27.88], [3.79, 4.64, 27.87], [-5.3, 3.52, 26.84], [4.19, 6.5, 25.96], [-2.64, 1.97, 25.94], [4.57, 3.5, 24.89], [6.05, 6.12, 23.95], [4.59, 8.36, 24.04], [3.04, 5.86, 23.04], [7.82, 6.08, 21.88], [5.48, 4.57, 21.65], [-3.02, 5.01, 32.97], [1.49, 3.16, 31.83], [0.03, 5.36, 31.83], [-1.53, 2.74, 30.76], [3.4, 2.75, 29.9], [1.11, 1.24, 29.9], [0.76, 4.26, 28.84], [-2.27, 3.88, 27.88], [-0.77, 1.62, 27.87], [-0.76, 6.55, 26.84], [-0.4, 3.53, 25.98], [1.9, 5.03, 25.96], [0.03, 0.36, 24.83], [1.46, 3.11, 24.08], [0.05, 5.38, 23.97], [-1.42, 2.7, 23.08], [3.21, 3.1, 22.11], [1.02, 1.48, 21.86], [-0.02, 0.48, 32.97], [-6.07, 4.66, 31.83], [-7.53, 6.87, 31.83], [0.04, 10.29, 30.76], [-4.16, 4.26, 29.9], [2.68, 8.78, 29.9], [-6.8, 5.76, 28.84], [-0.7, 11.43, 27.88], [0.8, 9.16, 27.87], [2.26, 1.97, 26.86], [-7.92, 5.0, 25.84], [-5.64, 6.53, 25.85], [1.48, 8.09, 24.86], [-6.01, 4.67, 23.79], [-7.52, 6.91, 23.83], [0.21, 10.31, 22.55], [-3.84, 3.97, 22.08], [2.9, 8.61, 21.9], [4.54, 3.5, 32.97], [-1.51, 7.68, 31.83], [-2.96, 9.89, 31.83], [-4.52, 7.27, 30.76], [0.41, 7.28, 29.9], [-1.89, 5.76, 29.9], [-2.24, 8.78, 28.84], [-5.27, 8.41, 27.88], [-3.77, 6.14, 27.87], [6.85, 4.99, 26.86], [-3.39, 8.06, 25.79], [-1.1, 9.53, 25.79], [-3.02, 5.1, 24.83], [-1.54, 7.62, 23.69], [-2.95, 9.91, 23.65], [-4.55, 7.4, 22.65], [0.48, 7.14, 21.88], [-1.43, 5.18, 21.68]], "largest_force_eV_per_A": 0.015}, "notes_on_the_results": {"warnings": ["The joined cell has rearranged, moving an atom of Cu in Cu₆Sn₅ by 1.5 Å, and another search could end elsewhere.", "The crystals have begun to react or mix, and the values include that. These atoms have lost at least half of their shortest bonds to their own crystal, and are bonded to the other: 1 Cu of Cu₆Sn₅ (from Sn to Pd)."]}, "run_times": ["structure search with the learned potential PET-MAD and D3 (171 atoms): 656 s on 16 vCPUs (AMD EPYC).", "r²SCAN+rVV10 relaxation of a slab in our DFT code, 7 runs (72 to 171 atoms): 59 to 870 s each on 16 vCPUs (AMD EPYC).", "r²SCAN+rVV10 single point of a slab in our DFT code, 3 runs (171 atoms): 477 to 577 s each on 60 vCPUs (Intel Xeon).", "r²SCAN+rVV10 single point of a slab in our DFT code, 4 runs (72 to 99 atoms): 76 to 321 s each on 16 vCPUs (AMD EPYC)."]}